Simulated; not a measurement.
{"formula": "KZn13", "space_group": "Fm-3c", "property": "Bader charges", "method": {"name": "r²SCAN, with Bader's analysis of the density", "program": "our DFT code", "known_error": "In our tests on over 100 crystals, our DFT code's and VASP's mean charges of an element differed by 0.01 e in the median, and by about 0.3 e at most, in perchlorates, where our DFT code's match a calculation with all the electrons."}, "notes": ["Sites are numbered by element in the order of the structure's list, and are given only where an element's atoms differ by 0.05 e or more.", "A Bader charge is not an oxidation state: in a salt it's usually smaller, and in an alloy it also counts how the atoms share the space.", "Our own script averages the atoms' charges, and gives any maximum of the density on a bond between two like atoms of a non-metal or metalloid to those atoms.", "Electrons between the atoms, as in an electride, count as an atom's unless the density has a maximum there."], "caution": "The crystal's structure or ground state is in some doubt; see the notes after the results.", "structure": {"cell": {"a": 12.147}, "sites": [["K", "8a", 0.25, 0.25, 0.25], ["Zn", "8b", 0, 0, 0], ["Zn", "96i", 0, 0.1187, 0.18]], "relaxed_in": "r²SCAN", "starting_structure": "a measured one from the Crystallography Open Database"}, "values": {"mean_charges_e": {"K": 0.74, "Zn": -0.06}, "charges_of_unlike_sites_e": {"Zn1": -0.11, "Zn2": -0.05}, "mean_basin_volumes_Å3": {"K": 18.6, "Zn": 15.8}}, "ground_state": {"method": "r²SCAN", "program": "our DFT code", "energy_above_hull_meV_per_atom": 0, "magnetic_order": "none"}, "notes_on_the_results": {"notes": ["The remaining notes are on the crystal's structure and ground state.", "Its volume ends 6% smaller than in the measured structure from which it began, which is beyond the usual error."]}, "run_times": {"this_property": ["Our DFT code, r²SCAN single point with Bader charges (28 atoms, 6×6×6 k-mesh): 18 s on 16 vCPUs (AMD EPYC)."]}}